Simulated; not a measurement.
{"formula": "Sc4RhPd2", "space_group": "Cmmm", "property": "relaxed structure and formation energy", "method": {"name": "r²SCAN", "program": "dft", "known_error": "On alloys and other crystals with few anions or none in our tests, it missed measured formation enthalpies by 0.05 eV per atom and volumes by 1.5% on average. Its competing phases and elements may have used any of our builds. Put on one zero, their energies agreed within 0.13 meV per atom in nine of ten, but about one magnetic run in fifty ended in another state."}, "notes": ["A learned potential took the relaxation's first steps, and DFT finished it. No distortion of lower symmetry was looked for, except any that an order of spins or orbitals brings, so the crystal may be unstable against one.", "The hull is built from a list of measured and predicted phases of these elements, in the same method. Most of those were relaxed by a learned potential and then loosely by DFT, which in a few left the potential's cell as it was.", "In our tests the cohesive energies of 22 transition metals missed by 0.4 eV per atom on average, and a compound carries its elements' errors in proportion.", "The states at the Fermi level are averaged over about 0.1 eV.", "A label such as Sc1 counts that element's sites, in the structure's order.", "The formation energy is relative to hcp Sc (ferromagnetic in r²SCAN, unlike the real metal; the moments lower that metal by about 40 meV per Sc atom), fcc Rh and fcc Pd (ferromagnetic in r²SCAN, unlike the real metal; the moments lower that metal by about 10 meV per Pd atom).", "Our list of phases has no other structure of this formula, so none was compared."], "structure": {"cell": {"a": 6.517, "b": 9.197, "c": 4.536}, "sites": [["Sc", "4e", 0.25, 0.25, 0], ["Sc", "4h", 0.253, 0, 0.5], ["Rh", "2a", 0, 0, 0], ["Pd", "4j", 0, 0.2435, 0.5]], "relaxed_in": "r²SCAN", "before_relaxation": {"source": "a calculated one from the Alexandria database", "space_group": "Cmmm", "cell": {"a": 6.543, "b": 9.228, "c": 4.569}, "sites": [["Sc", "4e", 0.25, 0.25, 0], ["Sc", "4h", 0.2532, 0, 0.5], ["Rh", "2a", 0, 0, 0], ["Pd", "4j", 0, 0.2441, 0.5]]}}, "values": {"formation_energy_eV_per_atom": -0.788, "energy_above_hull_meV_per_atom": 62, "cohesive_energy_eV_per_atom": 5.04, "band_gap_eV": 0.0, "states_at_fermi_level_per_eV_per_atom": 0.61, "unenhanced_sommerfeld_coefficient_mJ_per_K2_per_mol_of_atoms": 1.43, "density_g_per_cm3": 6.05, "volume_Å3_per_atom": 19.42, "magnetic_order": "none", "dimensions_of_bonding": 3, "is_polar": false, "nearest_neighbours_Å": {"Sc–Pd": 2.78, "Sc–Rh": 2.8}, "neighbours": {"Sc1": "4 Pd at 2.79 Å, 2 Rh at 2.82 Å and 6 Sc (4 at 3.23 and 2 at 3.26 Å)", "Sc2": "4 Pd (2 at 2.78 and 2 at 2.86 Å), 2 Rh at 2.80 Å and 6 Sc (1 at 3.22, 4 at 3.23 and 1 at 3.30 Å)", "Rh": "8 Sc (4 at 2.80 and 4 at 2.82 Å) and 4 Pd at 3.19 Å [distorted cuboctahedron]", "Pd": "8 Sc (2 at 2.78, 4 at 2.79 and 2 at 2.86 Å), 2 Rh at 3.19 Å and 2 Pd at 3.26 Å"}, "lowest_mixture_of_other_formulas": [{"formula": "Sc2Pd", "space_group": "Fd-3m", "share_of_atoms": 0.429, "formation_energy_eV_per_atom": -0.662, "structure_is_from": "the Materials Project"}, {"formula": "ScRh", "space_group": "Pm-3m", "share_of_atoms": 0.286, "formation_energy_eV_per_atom": -1.075, "structure_is_from": "the Materials Project"}, {"formula": "ScPd", "space_group": "Pm-3m", "share_of_atoms": 0.286, "formation_energy_eV_per_atom": -0.908, "structure_is_from": "the Materials Project"}], "energy_above_that_mixture_meV_per_atom": 62}, "notes_on_the_results": {"notes": ["No lower state came from starting with parallel or opposed spins."]}, "run_times": {"relaxation_and_ground_state": ["The learned potential PET-MAD, first guess at the structure, which DFT may not use (7 atoms): 10 s on 4 vCPUs (Intel Xeon).", "r²SCAN single point, 11 runs: from 6 s (7 atoms, 240 k-points, light settings) to 89 s (14 atoms, 120 k-points, spin-polarised, light settings) on 4 vCPUs (Intel Xeon), summing to 4.5 min.", "r²SCAN single point (14 atoms, 144 k-points, spin-polarised, light settings): 23 s on 16 vCPUs (Intel Xeon).", "r²SCAN relaxation (7 atoms, 256 k-points, 5 steps): 20 s on 4 vCPUs (Intel Xeon).", "r²SCAN single point with band energies (7 atoms, 360 k-points, bands at 275 k-points): 9 s on 16 vCPUs (Intel Xeon).", "Together these used 29 vCPU-minutes."]}}